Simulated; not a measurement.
{"formula": "C9H8N2O2S", "space_group": "P2_1", "property": "electric field gradients and quadrupole couplings", "method": {"name": "r²SCAN+rVV10", "program": "dft", "known_error": "In our tests on 74 crystals, 83 quadrupole couplings of various elements lay typically 10% from the measured ones, and within 25% four times in five, though small ones can be far off."}, "notes": ["The gradients are for atoms at rest. Vzz is the tensor's principal value of largest size. A coupling is the size of eQVzz/h, for the isotope's tabulated quadrupole moment Q (Stone, IAEA, INDC(NDS)-0833, 2021). A site's number counts its element's sites in the structure's order.", "Our tests had no ²H, and no ¹⁴N in a molecule. Where water or a CH₃, NH₃ or NH₄ group turns, a measured coupling is an average, and can be far smaller.", "The remaining notes are on the crystal's structure and ground state.", "In a crystal of molecules, the gap in r²SCAN+rVV10 was typically 35 to 45% narrower than by G₀W₀ in our tests."], "caution": "Some of these results are doubtful; see the notes after them.", "structure": {"cell": {"a": 9.129, "b": 4.834, "c": 10.002, "beta": 91.36}, "sites": [["C", "2a", 0.0792, 0.0268, 0.2026], ["C", "2a", 0.0877, 0.22, 0.1007], ["C", "2a", 0.1992, 0.8565, 0.2316], ["C", "2a", 0.2145, 0.2439, 0.0265], ["C", "2a", 0.2511, 0.308, 0.4716], ["C", "2a", 0.2704, 0.9816, 0.6227], ["C", "2a", 0.3016, 0.5, 0.3673], ["C", "2a", 0.3269, 0.8779, 0.159], ["C", "2a", 0.3329, 0.072, 0.0561], ["H", "2a", -0.0192, 1.0067, 0.2605], ["H", "2a", -0.0062, 0.3511, 0.0783], ["H", "2a", 0.041, 0.9971, 0.6462], ["H", "2a", 0.2205, 0.3951, 0.9467], ["H", "2a", 0.3365, 0.3812, 0.2803], ["H", "2a", 0.3958, 0.6187, 0.4055], ["H", "2a", 0.4209, 0.7477, 0.1813], ["H", "2a", 0.4322, 0.087, -0.0008], ["O", "2a", 0.1812, 0.6747, 0.3352], ["O", "2a", 0.3491, 0.1348, 0.5321], ["N", "2a", 0.12, 0.2784, 0.5126], ["N", "2a", 0.1337, 0.0776, 0.6083], ["S", "2a", 0.3424, 0.7423, 0.7211]], "relaxed_in": "r²SCAN+rVV10", "starting_structure": "a measured one from the Crystallography Open Database"}, "values": {"sites": {"C1": {"Vzz_1e21_V_per_m2": 2.16, "asymmetry": 0.36}, "C2": {"Vzz_1e21_V_per_m2": 3.16, "asymmetry": 0.05}, "C3": {"Vzz_1e21_V_per_m2": -3.72, "asymmetry": 0.37}, "C4": {"Vzz_1e21_V_per_m2": 2.62, "asymmetry": 0.05}, "C5": {"Vzz_1e21_V_per_m2": -3.19, "asymmetry": 0.5}, "C6": {"Vzz_1e21_V_per_m2": -2.68, "asymmetry": 0.39}, "C7": {"Vzz_1e21_V_per_m2": 3.94, "asymmetry": 0.47}, "C8": {"Vzz_1e21_V_per_m2": 1.91, "asymmetry": 0.3}, "C9": {"Vzz_1e21_V_per_m2": 3.02, "asymmetry": 0.16}, "H1": {"Vzz_1e21_V_per_m2": 2.84, "asymmetry": 0.07, "isotope": "2H", "quadrupole_coupling_size_MHz": 0.196, "highest_NQR_line_MHz": 0.151}, "H2": {"Vzz_1e21_V_per_m2": 2.82, "asymmetry": 0.05, "isotope": "2H", "quadrupole_coupling_size_MHz": 0.195, "highest_NQR_line_MHz": 0.149}, "H3": {"Vzz_1e21_V_per_m2": 3.42, "asymmetry": 0.16, "isotope": "2H", "quadrupole_coupling_size_MHz": 0.236, "highest_NQR_line_MHz": 0.187}, "H4": {"Vzz_1e21_V_per_m2": 2.85, "asymmetry": 0.07, "isotope": "2H", "quadrupole_coupling_size_MHz": 0.197, "highest_NQR_line_MHz": 0.151}, "H5": {"Vzz_1e21_V_per_m2": 2.53, "asymmetry": 0.07, "isotope": "2H", "quadrupole_coupling_size_MHz": 0.175, "highest_NQR_line_MHz": 0.134}, "H6": {"Vzz_1e21_V_per_m2": 2.57, "asymmetry": 0.08, "isotope": "2H", "quadrupole_coupling_size_MHz": 0.177, "highest_NQR_line_MHz": 0.136}, "H7": {"Vzz_1e21_V_per_m2": 2.88, "asymmetry": 0.1, "isotope": "2H", "quadrupole_coupling_size_MHz": 0.199, "highest_NQR_line_MHz": 0.154}, "H8": {"Vzz_1e21_V_per_m2": 2.9, "asymmetry": 0.07, "isotope": "2H", "quadrupole_coupling_size_MHz": 0.2, "highest_NQR_line_MHz": 0.154}, "O1": {"Vzz_1e21_V_per_m2": 17.7, "asymmetry": 0.78, "isotope": "17O", "quadrupole_coupling_size_MHz": 11.0, "highest_NQR_line_MHz": 3.01}, "O2": {"Vzz_1e21_V_per_m2": 14.2, "asymmetry": 0.24, "isotope": "17O", "quadrupole_coupling_size_MHz": 8.78, "highest_NQR_line_MHz": 2.61}, "N1": {"Vzz_1e21_V_per_m2": -8.98, "asymmetry": 0.81, "Vzz_axis": "at 34° to its shortest bond (to C)", "isotope": "14N", "quadrupole_coupling_size_MHz": 4.44, "highest_NQR_line_MHz": 4.22}, "N2": {"Vzz_1e21_V_per_m2": -7.75, "asymmetry": 0.74, "Vzz_axis": "at 86° to the line to its nearest atom, an H", "isotope": "14N", "quadrupole_coupling_size_MHz": 3.83, "highest_NQR_line_MHz": 3.58}, "S": {"Vzz_1e21_V_per_m2": 21.0, "asymmetry": 0.67, "isotope": "33S", "quadrupole_coupling_size_MHz": 35.3, "highest_NQR_line_MHz": 18.9}}}, "ground_state": {"method": "r²SCAN+rVV10", "program": "dft", "energy_above_hull_meV_per_atom": 295, "magnetic_order": "none"}, "notes_on_the_results": {"notes": ["By Löwdin's projections, N1's p orbital along the axis of Vzz holds 1.54 electrons, and the two across it 1.11 each on average; N2's p orbital along the axis of Vzz holds 1.52 electrons, and the two across it 1.18 each on average. These counts move charge from anions to cations, so they compare only between sites with like neighbours, and to about 0.03 electron. In our tests such counts followed large changes of a gradient, but not always those of about 10%.", "Where the asymmetry is near 1, Vzz's sign and axis say little.", "The remaining notes are on the crystal's structure and ground state.", "Its volume ends 6% smaller than in the measured structure from which it began. The calculation leaves out thermal and zero-point expansion."]}, "run_times": {"this_property": ["r²SCAN+rVV10 single point with electric field gradients (44 atoms, 80 k-points): 18 s on 16 vCPUs (AMD EPYC).", "r²SCAN+rVV10 single point (44 atoms, 80 k-points): 28 s on 16 vCPUs (AMD EPYC).", "Together these used 12 vCPU-minutes."]}}